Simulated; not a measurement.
{"property": "binding energies and charge levels of a defect pair", "host": "fluorite CaF₂", "formula": "CaF2", "space_group": "Fm-3m", "defect": "O on a site of F next to an interstitial F", "symbol": "O_F–F_i", "method": "The defects' values and the gaps are calculated by DFT, and not measured. The main ones are the hybrid HSE06's, with PBE0's and r²SCAN's beside them where those were obtained. The program is the DFT code (and for some runs version 0.2.0), a plane-wave PAW code, at 420 eV, with one mean-value k-point in each supercell. In every functional the cell is held at r²SCAN's lattice, and the host's sites and the distances between them are r²SCAN's. At each charge r²SCAN relaxed many starts in the small cell (sites, bonds made or broken, spins and random moves), and the best of those in the main cell. HSE06 then relaxed the best few at the charges that might be stable, with further starts where a carrier might settle on one atom. PBE0, whose gap is wider, relaxed HSE06's lowest states again. Charged cells have Kumagai and Oba's correction (Phys. Rev. B 89, 195205), by our own code, with the static permittivity. Band edges are the perfect crystal's in the same functional, a hybrid's from a coarse mesh plus r²SCAN's change to a fine one, and they aren't shifted to the measured gap. As a check of the size, r²SCAN's lowest structures were relaxed again in the large cell. There is no spin–orbit coupling, dispersion term or vibrational energy. Each run's spin is collinear and fixed. Open shells with no net spin were tried only on dangling bonds in a covalent crystal, or where some moments had turned over by themselves. Holes on separate anions were mostly tried only with parallel spins, so their net spin is undecided.", "known_error": "Against 60 measured levels of pairs, most of them in Si and none a deep one in an oxide, this method's HSE06 missed by 0.09 eV on average and by at most 0.42, so close levels or spins may be in the wrong order, and 14 of the 60 came out metastable or at or beyond a band's edge. Against 18 measured binding energies HSE06 missed by 0.21 eV on average and by at most 0.74, nearly always binding too strongly. Other functionals' values weren't checked against measurements. Levels in wide-gap oxides and nitrides are probably less sure, since they move with the share of exact exchange. The large cell moved about 95% of r²SCAN's levels and bindings by 0.09 eV or less, though it tends to move a layered host's further. Searching 61 defects again, with three times the random moves, found a lower state in HSE06 for 5 of them, by 0.2 to 0.5 eV, and at 7 of 183 stable charges.", "definitions": "The two parts are nearest neighbours of their kinds of site, and an interstitial lies beside its partner or on an atom beside it. A binding energy is the separate parts' energy less the pair's, so it's positive where they attract. At a fixed charge the parts share it in the cheapest way that their counted states allow, which may leave a hole (h⁺) or an electron (e⁻) to the crystal. At a given Fermi level each has its own stable charge, and electrons come and go at that level. A neutral defect is the lowest of its neutral state and its charged ones with their carriers given to the crystal, at the band's edge or self-trapped. Each charge has the lowest sites, shape and spin that were found for it, so a level may join states on unlike sites. Levels are thermodynamic. Stable charges, structures and unlabelled values are HSE06's. A level at or just beyond an edge is of a localised state, and may lie inside the real gap, above all where HSE06's is too narrow. Another functional's values are for the same charges, from its own valence band, and may lie outside its own gap. They're left out where no such state was obtained in it, or its lowest isn't counted. A state isn't counted if a carrier has over 30% of its weight spread on the far half of the atoms, so shallow, hydrogen-like levels are missing, and such a donor or acceptor shows as charged across the gap. Nor is one in which the host breaks down at an extreme charge, by joining its anions with more holes than the parts bring or by further atoms leaving their sites, though most that have a milder charge's shape do count, as do most pairs with v_O at +2. Such states weren't searched in full. A state's energy is its cell's less the perfect cell's, with its electrons exchanged at the valence band's top and no reservoir for its atoms. Its nearest atoms are in Å from its middle. An atom's moment is the spin in its share of the cell, which can be a neighbour's dangling bond's. A small v is a vacancy.", "notes_with_values_in_HSE06_unless_they_name_another_method": ["Some of these results are doubtful; see the notes after them."], "band_gap_eV": {"HSE06": 9.45, "PBE0": 10.22, "r2SCAN": 8.03}, "binding_energies": {"at_fixed_charge": [{"reaction": "O_F(+2) + F_i(0) → O_F–F_i(+2)", "binding_eV": {"HSE06": 1.35, "PBE0": 1.34, "r2SCAN": 1.19, "r2SCAN_in_the_large_cell": 1.16}}, {"reaction": "O_F(+1) + F_i(0) → O_F–F_i(+1)", "binding_eV": {"HSE06": 1.59, "PBE0": 1.59, "r2SCAN": 1.9, "r2SCAN_in_the_large_cell": 1.89}}, {"reaction": "O_F(+1) + F_i(-1) → O_F–F_i(0)", "binding_eV": {"HSE06": 1.88, "PBE0": 1.88, "r2SCAN": 1.88, "r2SCAN_in_the_large_cell": 1.9}}, {"reaction": "O_F(0) + F_i(-1) → O_F–F_i(-1)", "binding_eV": {"HSE06": 0.19, "PBE0": 0.19, "r2SCAN": 0.25, "r2SCAN_in_the_large_cell": 0.26}}, {"reaction": "O_F(-1) + F_i(-1) → O_F–F_i(-2)", "binding_eV": {"HSE06": -0.43, "PBE0": -0.44, "r2SCAN": -0.45, "r2SCAN_in_the_large_cell": -0.43}}], "by_fermi_level_in_HSE06": [{"fermi_level": "the host's own trapped hole's", "reaction": "O_F(+2) + F_i(+1) + e⁻ → O_F–F_i(+2)", "binding_eV": {"HSE06": 0.98}}, {"fermi_level": "mid-gap", "reaction": "O_F(-1) + F_i(-1) → O_F–F_i(-1) + e⁻", "binding_eV": {"HSE06": -0.34}}, {"fermi_level": "the conduction band's bottom", "reaction": "O_F(-1) + F_i(-1) → O_F–F_i(-2)", "binding_eV": {"HSE06": -0.43}}], "between_neutral_defects_in_HSE06": {"binding_eV": {"HSE06": 2.1}, "with_their_carriers_in_the_crystal": []}}, "stable_charges_in_HSE06": [2, 1, 0, -1, -2], "charge_transition_levels": [{"transition": "(+2/+1)", "above_valence_band_eV": {"HSE06": 0.62, "PBE0": 1.01, "r2SCAN": -0.8, "r2SCAN_in_the_large_cell": -0.79}, "below_conduction_band_in_HSE06_eV": 8.83}, {"transition": "(+1/0)", "above_valence_band_eV": {"HSE06": 1.68, "PBE0": 2.07, "r2SCAN": 1.03, "r2SCAN_in_the_large_cell": 1.02}, "below_conduction_band_in_HSE06_eV": 7.78}, {"transition": "(0/-1)", "above_valence_band_eV": {"HSE06": 3.88, "PBE0": 4.27, "r2SCAN": 2.6, "r2SCAN_in_the_large_cell": 2.6}, "below_conduction_band_in_HSE06_eV": 5.58}, {"transition": "(-1/-2)", "above_valence_band_eV": {"HSE06": 4.82, "PBE0": 5.23, "r2SCAN": 3.76, "r2SCAN_in_the_large_cell": 3.76}, "below_conduction_band_in_HSE06_eV": 4.63}], "parts_alone": {"O_F": {"stable_charges_in_HSE06": [2, 1, 0, -1], "charge_transition_levels": [{"transition": "(+2/+1)", "above_valence_band_eV": {"HSE06": 0.86, "PBE0": 1.25, "r2SCAN": -0.09, "r2SCAN_in_the_large_cell": -0.06}, "below_conduction_band_in_HSE06_eV": 8.59}, {"transition": "(+1/0)", "above_valence_band_eV": {"HSE06": 2.19, "PBE0": 2.58, "r2SCAN": 0.97, "r2SCAN_in_the_large_cell": 0.96}, "below_conduction_band_in_HSE06_eV": 7.27}, {"transition": "(0/-1)", "above_valence_band_eV": {"HSE06": 4.19, "PBE0": 4.6, "r2SCAN": 3.07, "r2SCAN_in_the_large_cell": 3.07}, "below_conduction_band_in_HSE06_eV": 5.26}]}, "F_i": {"stable_charges_in_HSE06": [1, 0, -1], "charge_transition_levels": [{"transition": "(+1/0)", "above_valence_band_eV": {"HSE06": 0.77, "PBE0": 1.16, "r2SCAN": -0.15, "r2SCAN_in_the_large_cell": -0.15}, "below_conduction_band_in_HSE06_eV": 8.68}, {"transition": "(0/-1)", "above_valence_band_eV": {"HSE06": 1.97, "PBE0": 2.36, "r2SCAN": 1.01, "r2SCAN_in_the_large_cell": 1.02}, "below_conduction_band_in_HSE06_eV": 7.48}]}}, "states": [{"method": "HSE06", "charge": 2, "stable_for_fermi_levels_eV": [0.0, 0.62], "net_spin_μB": 0, "structure": "One O lies between the sites, with 2 F at 1.40 Å and 2 Ca at 2.36 to 2.81 Å.", "energy_eV": {"HSE06": -563.352}, "of_which_Kumagai_Oba_correction_eV": 1.064, "nearest_atoms": ["O 0.00 0.00 0.00", "F -0.25 0.84 -1.09", "F -0.25 0.85 1.08", "F -0.50 -1.80 1.40", "F -0.50 -1.80 -1.40", "Ca -2.17 -0.92 -0.01", "F 2.27 0.89 -1.36", "F 2.25 0.88 1.40", "Ca 1.29 2.49 0.01", "Ca 1.07 -0.66 -2.86", "Ca 1.07 -0.66 2.87", "F 2.28 -1.88 -1.36", "F 2.28 -1.88 1.37"], "next_state_found": {"method": "HSE06", "higher_by_eV": {"HSE06": 0.33}, "net_spin_μB": 0, "structure": "One F lies between the sites, with 1 O at 1.38 Å, 5 F at 2.13 to 2.59 Å and 1 Ca at 2.54 Å. One O lies 0.67 Å from a 4-fold site of F, with 2 F at 1.38 Å and 2 Ca at 2.37 to 2.78 Å. One F lies between the sites, with 1 O at 1.38 Å, 5 F at 2.13 to 2.59 Å and 1 Ca at 2.55 Å. A 4-fold site of F is empty, 1.67 Å from the F, 2.11 Å from the O and 1.69 Å from the F."}}, {"method": "HSE06", "charge": 1, "stable_for_fermi_levels_eV": [0.62, 1.68], "net_spin_μB": 1, "structure": "One O lies between the sites, with 1 F at 1.39 Å and 3 Ca at 2.39 to 2.84 Å. Its largest moments, in μB, are 0.70 on O and 0.21 on F.", "energy_eV": {"HSE06": -562.731}, "of_which_Kumagai_Oba_correction_eV": 0.302, "nearest_atoms": ["O 0.00 0.00 0.00", "F 1.02 0.52 -0.77", "F -1.63 0.67 -0.96", "F 1.23 0.74 1.88", "Ca -0.32 2.26 0.70", "F 1.20 -2.05 -0.91", "Ca -0.33 -0.87 -2.39", "F -1.62 0.75 1.86", "F -1.61 -2.08 -0.91", "Ca 2.65 -0.80 0.63", "F 1.16 -2.03 1.86", "F -1.56 -1.99 1.82", "Ca -3.00 -0.70 0.51"], "next_state_found": {"method": "HSE06", "higher_by_eV": {"HSE06": 0.14}, "net_spin_μB": 1, "structure": "One O lies 0.84 Å from a 4-fold site of F, with 1 F at 1.35 Å and 3 Ca at 2.38 to 2.81 Å. One F lies between the sites, with 1 O at 1.35 Å, 7 F at 2.37 to 2.62 Å and 4 Ca at 2.67 to 2.91 Å. Those two atoms are 1.35 Å apart. Its largest moments, in μB, are 0.69 on O and 0.22 on F."}}, {"method": "HSE06", "charge": 0, "stable_for_fermi_levels_eV": [1.68, 3.88], "net_spin_μB": 0, "structure": "One O lies on a 4-fold site of F, with 1 F at 1.45 Å and 4 Ca at 2.37 to 2.73 Å. One F lies between the sites, with 1 O at 1.45 Å, 7 F at 2.40 to 2.95 Å and 3 Ca at 2.48 Å. Those two atoms are 1.45 Å apart.", "energy_eV": {"HSE06": -561.055}, "of_which_Kumagai_Oba_correction_eV": 0, "nearest_atoms": ["O -0.42 0.42 0.42", "F 0.42 -0.42 -0.42", "Ca 0.84 1.99 -0.84", "Ca 0.84 -0.84 1.99", "Ca -1.99 -0.84 -0.84", "F 2.30 0.64 0.64", "F -0.64 -2.29 0.64", "F -0.64 0.64 -2.29", "F -0.61 -2.17 -2.17", "F 2.17 -2.17 0.61", "F 2.17 0.61 -2.17", "Ca -1.99 1.99 1.99", "F -0.59 3.22 0.59", "F -0.59 0.59 3.22", "F -3.22 0.59 0.59", "F 2.13 -2.12 -2.12", "Ca 0.76 -3.50 -0.76", "Ca 0.76 -0.76 -3.50", "Ca 3.51 -0.76 -0.76"], "next_state_found": {"method": "HSE06", "higher_by_eV": {"HSE06": 0.07}, "net_spin_μB": 2, "structure": "One O lies between the sites, with 8 F at 2.34 to 2.49 Å and 4 Ca at 2.70 to 2.74 Å. Its largest moments, in μB, are 1.73 on O."}}, {"method": "HSE06", "charge": -1, "stable_for_fermi_levels_eV": [3.88, 4.82], "net_spin_μB": 1, "structure": "One O lies on a 4-fold site of F, with 4 F at 2.16 to 2.72 Å and 4 Ca at 2.32 Å. One F lies between the sites, with 1 O at 2.16 Å, 4 Ca at 2.46 to 2.80 Å and 7 F at 2.47 to 2.68 Å. Those two atoms are 2.16 Å apart. Its largest moments, in μB, are 0.82 on O and 0.14 on F.", "energy_eV": {"HSE06": -557.18}, "of_which_Kumagai_Oba_correction_eV": 0.169, "nearest_atoms": ["O -0.62 0.62 0.62", "F 0.62 -0.62 -0.62", "Ca -1.97 1.96 1.96", "Ca 0.78 -0.78 1.83", "Ca 0.78 1.83 -0.78", "Ca -1.83 -0.78 -0.78", "F -0.67 -2.30 0.66", "F -0.67 0.66 -2.30", "F 2.30 0.66 0.66", "F -0.64 -2.21 -2.21", "F 2.21 -2.21 0.64", "F 2.21 0.64 -2.21", "F 2.17 -2.17 -2.17", "F -0.60 0.60 3.34", "F -0.60 3.34 0.60", "F -3.34 0.60 0.60", "Ca 0.76 -3.41 -0.76", "Ca 0.76 -0.76 -3.41", "Ca 3.42 -0.76 -0.76"], "next_state_found": {"method": "HSE06", "higher_by_eV": {"HSE06": 0.14}, "net_spin_μB": 1, "structure": "One O lies between the sites, with 8 F at 2.41 to 2.56 Å and 4 Ca at 2.57 to 2.61 Å. Its largest moments, in μB, are 0.91 on O."}}, {"method": "HSE06", "charge": -2, "stable_for_fermi_levels_eV": [4.82, 9.45], "net_spin_μB": 0, "structure": "One F lies between the sites, with 8 F at 2.46 to 2.55 Å and 4 Ca at 2.49 to 2.62 Å. One O lies on a 4-fold site of F, with 4 Ca at 2.20 to 2.23 Å and 6 F at 2.77 to 2.84 Å. Those two atoms are 4.59 Å apart.", "energy_eV": {"HSE06": -552.363}, "of_which_Kumagai_Oba_correction_eV": 0.733, "nearest_atoms": ["F -0.69 0.68 2.08", "O 0.69 -0.68 -2.08", "Ca 1.96 0.58 -3.36", "Ca -0.59 -1.95 -3.35", "Ca 1.99 -1.98 -0.83", "Ca -0.57 0.57 -0.73", "F -2.13 2.12 3.46", "F -2.12 -0.81 3.46", "F 0.81 2.12 3.45", "Ca -0.67 0.66 4.57", "F 0.79 -0.78 3.48", "Ca -3.20 0.66 1.98", "F -2.09 2.10 0.53", "Ca -0.66 3.21 1.98", "F 0.81 -0.81 0.68", "F -2.08 -0.80 0.55", "F 0.80 2.07 0.55", "Ca -0.66 -1.93 2.01", "Ca 1.94 0.66 2.01", "F 0.70 2.15 -2.11", "F 0.68 -3.51 -2.06", "F -2.14 -0.69 -2.10", "F 0.70 -0.69 -4.92", "F 3.54 -0.70 -2.10"], "next_state_found": {"method": "HSE06", "higher_by_eV": {"HSE06": 0.16}, "net_spin_μB": 0, "structure": "One O lies on a 4-fold site of F, with 4 Ca at 2.13 to 2.20 Å and 1 F at 2.65 Å. One F lies between the sites, with 7 F at 2.43 to 2.57 Å and 5 Ca at 2.48 to 2.62 Å. Those two atoms are 2.65 Å apart."}}, {"method": "HSE06", "charge": -3, "stable_for_fermi_levels_eV": null, "net_spin_μB": 1, "structure": "One F lies between the sites, with 3 Ca at 2.27 to 2.33 Å and 7 F at 2.44 to 2.92 Å. One F lies between the sites, with 4 Ca at 2.30 to 2.97 Å and 8 F at 2.45 to 2.92 Å. One O lies on a 4-fold site of F, with 4 Ca at 2.18 to 2.21 Å and 3 F at 2.79 to 2.82 Å. A 4-fold site of F is empty, 1.78 Å from the F, 1.84 Å from the F and 4.79 Å from the O. Its largest moments, in μB, are 0.20 on Ca, 0.20 on Ca and 0.10 on F.", "energy_eV": {"HSE06": -541.829}, "of_which_Kumagai_Oba_correction_eV": 1.757}], "search": {"charges_tried": [-4, -3, -2, -1, 0, 1, 2], "r2SCAN_relaxations_in_the_small_cell": 429, "r2SCAN_relaxations_in_the_main_cell": 56, "HSE06_relaxations": 33}, "host_crystal": {"lattice": "relaxed in r²SCAN", "primitive_cell_Å": ["2.7193 -2.7193 0.0000", "-2.7193 0.0000 -2.7193", "2.7193 2.7193 0.0000"], "atoms_Å": ["Ca 0.0000 0.0000 0.0000", "F 1.3596 -1.3596 -1.3596", "F 1.3596 1.3596 -1.3596"], "static_permittivity_in_r2SCAN_xx_yy_zz": [7.2, 7.2, 7.2], "supercells": {"small": {"atoms": 72, "nearest_image_Å": 10.2}, "main": {"atoms": 120, "nearest_image_Å": 12.8, "matrix": [[-4, -3, -1], [-2, 2, 1], [-2, -3, -4]], "k_point": [0.23, -0.23, 0.25]}, "large": {"atoms": 240, "nearest_image_Å": 16.3}}}, "notes_on_the_results": {"notes_with_values_in_HSE06_unless_they_name_another_method": ["O_F–F_i(+2) is simply an interstitial O, since the F has taken the site back, so its binding is the gain from that exchange.", "O_F–F_i(+1) is simply an interstitial O, since the F has taken the site back, so its binding is the gain from that exchange.", "O_F–F_i(0) has another spin within 0.1 eV, so its spin is undecided.", "O_F–F_i(-2) was, in r²SCAN, 0.10 eV lower with its parts further apart, which isn't counted.", "O_F(+2) has more of the host's atoms off their sites than at -1, so its further carriers may be held by the rearranged host as much as by the defect.", "O_F(+1) has more of the host's atoms off their sites than at -1, so its further carriers may be held by the rearranged host as much as by the defect.", "F_i(+1) has another spin within 0.1 eV, so its spin is undecided.", "F_i(+1) has more of the host's atoms off their sites than at -1, so its further carriers may be held by the rearranged host as much as by the defect.", "In HSE06 the host traps a hole by itself, 0.40 eV from the band's edge, so a further one that a defect holds no more than 0.05 eV deeper isn't counted."]}, "run_times": ["search of many r²SCAN relaxations, four at a time, in the small cell, 10 runs (72 to 73 atoms): 869 to 2,056 s each on 16 vCPUs (AMD EPYC, Intel Xeon).", "r²SCAN relaxation, in the main cell, 57 runs: 35 to 334 s each on 8 vCPUs (AMD EPYC, Intel Xeon).", "HSE06 band edges, in the primitive cell (3 atoms): 7 s on 32 vCPUs (AMD EPYC).", "r²SCAN band edges, in the primitive cell, 2 runs (3 atoms): 5 to 17 s each on 32 vCPUs (AMD EPYC).", "HSE06 relaxation, in the main cell, 34 runs: 5 to 34 s each on one H100.", "r²SCAN relaxation, in the large cell, 6 runs: 4 to 7 s each on one H100.", "PBE0 relaxation, in the main cell, 6 runs: 5 to 8 s each on one H100.", "PBE0 band edges, in the primitive cell (3 atoms): 6 s on 32 vCPUs (AMD EPYC)."]}